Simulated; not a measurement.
{"formula": "InVO4", "space_group": "Cmcm", "property": "the elastic constants, and the bulk, shear and Young's moduli, in HSE06", "method": {"name": "small strains in HSE06, starting from the crystal as relaxed in HSE06", "program": "dft", "run_in": "HSE06", "as_run": ["The DFT code strained the relaxed crystal in HSE06. Its stresses are corrected for a coarse k-mesh by runs of r²SCAN."], "by_quantity": ["bulk modulus: HSE06, Hill's mean"], "in_general": "The crystal is relaxed in HSE06, with D3 dispersion if its ground state is in HSE06+D3 or has layers, chains or molecules, and strained slightly along each independent direction, in its magnetic order. Each cell's atoms are relaxed on a coarse k-mesh, and r²SCAN's change of stress on a fine one corrects for that, except in magnetic, correlated or nearly gapless insulators. The moduli are Hill's means at 0 K. The DFT code relaxes the crystal and each strained cell's atoms, and gives the stresses. Our own scripts combine them and fit the constants."}, "notes": ["The DFT code strained the relaxed crystal in HSE06. Its stresses are corrected for a coarse k-mesh by runs of r²SCAN."], "values": {"bulk_modulus_in_HSE06_in_GPa": 90, "shear_modulus_in_HSE06_in_GPa": 46, "Young's_modulus_in_HSE06_in_GPa": 119}, "structure": {"cell": {"a": 5.72, "b": 8.582, "c": 6.661}, "sites": [["In", "4a", 0, 0, 0], ["V", "4c", 0, 0.3571, 0.25], ["O", "8f", 0, 0.2458, 0.0494], ["O", "8g", 0.2432, 0.9713, 0.25]], "relaxed_in": "HSE06", "starting_structure": "a measured one from the Crystallography Open Database"}, "notes_on_the_results": {"notes": ["Elastic constants in GPa (atoms relaxed under strains of about 1%, x along a and y in the plane of a and b): C₁₁ = 219, C₁₂ = 71.6, C₁₃ = 76.7, C₂₂ = 113, C₂₃ = 43.0, C₃₃ = 151, C₄₄ = 50.0, C₅₅ = 51.3, C₆₆ = 38.2.", "A polycrystal, by Hill's mean: bulk modulus 90.3 GPa, shear modulus 46.3 GPa, Young's modulus 119 GPa, Poisson's ratio 0.28.", "Held at the hybrid's lattice and not its own, and with its atoms relaxed, r²SCAN gives a bulk modulus of 87.2 GPa and a shear modulus of 45.1 GPa."]}, "run_times": {"this_calculation": ["r²SCAN relaxation in a fixed cell for the elastic constants, 7 runs (12 atoms, 128 k-points): from 14 s to 29 s (both of those: 6 steps) on 16 vCPUs, summing to 2.4 min.", "HSE06 relaxation in a fixed cell for the elastic constants, 6 runs (12 atoms, 3×3×3 k-mesh): from 35 s (3 steps) to 86 s (5 steps) on 16 vCPUs, summing to 6.2 min.", "r²SCAN single point for the elastic constants, 12 runs (12 atoms): from 4 s (3×3×3 k-mesh) to 24 s (128 k-points) on 4 vCPUs (Intel Xeon), summing to 2.4 min.", "Together these used 2.5 vCPU-hours."]}}